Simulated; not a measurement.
{"material": "amorphous La₅₉Al₃₁Hf₁₀ oxide", "nominal_atomic_percent": {"Al": 12.16, "Hf": 3.92, "La": 23.14, "O": 60.78}, "how_its_cells_were_made": "The learned potential PET-MAD-S 1.6 cooled 6 melts of about 101 atoms (starting temperature 3700 to 4100 K) at 82 to 91 K/ps, with its pressure corrected to DFT's, to 45% of their starting temperature, and then to 300 K in a few ps. VASP, in r²SCAN+rVV10 without spin, then relaxed each glass's atoms and volume at 0 K. Springs kept the hot anions from pairing. So fast a quench leaves more disorder than a real glass has, and the composition may really crystallise or unmix.", "cell": "Number 2 of 6. One cell's values scatter about the glass's.", "atoms_in_the_cell": {"Al": 13, "Hf": 4, "La": 23, "O": 62}, "structure": {"method": "A learned potential's quench, last relaxed in r²SCAN+rVV10 by our DFT code.", "cubic_cell_side_angstrom": 11.552, "positions_angstrom": {"Al": [[5.5, 7.03, 8.47], [6.73, 10.2, 5.25], [11.12, 10.41, 9.29], [3.8, 10.59, 6.11], [5.17, 9.76, 8.92], [6.74, 7.59, 3.76], [10.64, 6.89, 5.61], [8.88, 0.11, 7.26], [6.57, 3.69, 5.3], [10.03, 11.07, 0.45], [9.92, 8.14, 10.85], [8.29, 5.38, 7.33], [4.03, 3.19, 9.45]], "Hf": [[3.85, 6.47, 2.32], [6.43, 4.52, 2.39], [0.89, 1.79, 10.86], [9.49, 2.95, 9.1]], "La": [[8.18, 8.52, 7.83], [1.35, 8.87, 4.32], [6.07, 1.29, 7.61], [3.41, 10.17, 0.81], [3.88, 6.47, 5.71], [1.08, 4.67, 3.67], [6.73, 1.02, 11.18], [7.23, 5.29, 10.57], [6.89, 8.91, 0.22], [9.48, 2.84, 1.33], [0.36, 5.22, 11.55], [9.7, 10.79, 3.74], [1.66, 8.16, 8.23], [9.44, 6.54, 2.59], [2.91, 0.27, 8.95], [9.8, 3.0, 5.09], [3.63, 6.3, 10.66], [5.81, 0.9, 3.2], [0.45, 0.72, 6.58], [1.15, 0.81, 2.95], [3.55, 3.13, 1.2], [3.47, 2.79, 5.37], [1.3, 4.15, 7.95]], "O": [[0.3, 10.91, 4.71], [7.49, 11.14, 3.98], [10.51, 8.06, 4.24], [10.15, 1.72, 3.22], [10.72, 3.06, 7.43], [3.5, 2.91, 7.81], [7.28, 5.9, 3.7], [3.6, 9.56, 9.73], [4.32, 4.53, 3.06], [6.46, 10.45, 9.89], [3.46, 1.73, 3.05], [10.48, 6.97, 0.46], [5.68, 7.31, 10.2], [7.57, 8.17, 2.3], [8.35, 1.4, 8.33], [0.56, 7.38, 6.42], [5.79, 2.07, 5.54], [0.94, 2.48, 4.87], [4.99, 7.44, 3.69], [7.31, 3.19, 3.74], [1.0, 2.56, 1.19], [5.02, 4.51, 9.98], [5.84, 8.59, 7.81], [5.61, 11.01, 1.16], [9.69, 0.71, 5.87], [10.86, 3.19, 10.59], [4.69, 10.95, 7.67], [1.01, 10.52, 8.3], [5.09, 10.72, 4.95], [2.36, 0.5, 11.29], [11.19, 8.73, 9.78], [2.92, 9.07, 6.16], [2.41, 5.32, 1.18], [2.8, 0.49, 6.23], [6.88, 6.15, 7.96], [4.91, 1.67, 9.72], [10.7, 5.32, 4.77], [5.4, 5.7, 1.03], [3.67, 7.88, 0.9], [8.73, 0.66, 0.78], [9.8, 10.49, 8.13], [7.2, 8.53, 5.19], [5.93, 2.65, 1.39], [11.02, 0.1, 10.6], [1.38, 5.98, 9.51], [11.06, 10.94, 1.84], [8.98, 4.8, 8.85], [9.28, 6.72, 6.73], [10.87, 4.71, 2.08], [2.25, 4.78, 5.9], [1.04, 1.73, 8.84], [8.07, 2.96, 10.6], [7.42, 10.82, 6.79], [7.93, 3.95, 6.39], [2.51, 3.29, 10.43], [8.43, 7.6, 10.08], [8.08, 4.82, 1.25], [2.33, 10.28, 2.75], [9.23, 9.58, 0.07], [5.19, 4.65, 5.68], [2.33, 6.69, 3.7], [3.81, 6.7, 8.14]]}}, "density": {"method": "The volume that VASP's r²SCAN+rVV10 gave after the learned potential's quench.", "known_error": "It was 4% from the measured density (root mean square) in 45 oxide glasses and dense films.", "g_per_cm3": 5.66}, "thermal_conductivity": {"method": "Calculated by the harmonic theory of Allen and Feldman, in r²SCAN+rVV10 without spin, by our plane-wave PAW DFT code. That relaxed the cell's atoms again at its volume, to 0.003 eV/Å, and found its force constants by perturbation theory, at 500 eV and Γ. They were interpolated to 4×4×4 wavevectors, with the long-ranged forces of the Born charges. A mode's diffusivity sums its couplings to the others by the heat flux, and we gave that sum's delta function a Gaussian's standard deviation of 0.96 meV, which is four spacings of the lower half of the modes. The modes have Bose–Einstein statistics, and the structure is frozen at every temperature. Anharmonicity, the long free paths of sound waves, any electrons' heat and a film's interfaces are left out.", "known_error": "It usually reads low, and it failed its check on films. For about 55 bulk oxide glasses at room temperature, it gave a median 0.8 of the measured value, and 0.65 to 1.1 for eight in ten. About a quarter of those were measured as diffusivities, which we multiplied by our own heat capacities. For 19 oxide and nitride films the median was 0.8 too, but that range was 0.5 to 1.6, and it predicted the changes between one laboratory's films no better than assuming none. In–Zn and In–Ga–Zn oxides read 0.45 to 0.75, and no oxide of Hf or Zr could be checked. Other temperatures are nearly unchecked, and the cold values can be much lower still, as Si₃N₄'s was at 100 K.", "at_300_k_w_per_m_k": 0.738, "along_x_y_and_z_at_300_k_w_per_m_k": [0.723, 0.727, 0.764], "by_temperature_w_per_m_k": {"100 K": 0.401, "150 K": 0.539, "200 K": 0.632, "250 K": 0.695, "300 K": 0.738, "400 K": 0.791, "500 K": 0.819, "600 K": 0.836}}, "dielectric_response": {"method": "Perturbation theory in r²SCAN+rVV10 by our DFT code, on a shifted 2×2×2 mesh, with the ions' part from the harmonic modes at Γ. One soft mode can dominate that part in a cell.", "known_error": "These weren't themselves checked against measurements. In 356 oxide cells both constants were a median 2% above those of a method in VASP, whose static constant erred by about 25% against measured oxides. That one was 1.6 to 1.8 times too high for five of nine films with much La or Zr, and only 0.4 to 0.6 of the four highest measured constants, those of Nb₂O₅, SrTa₂O₆, LaLuO₃ and a bismuth borate.", "electronic_dielectric_constant": 3.76, "static_dielectric_constant": 20.8, "mean_born_charges_e": {"Al": 2.68, "Hf": 4.65, "La": 4.02, "O": -2.35}}, "run_times": ["r²SCAN+rVV10 relaxation, perturbation theory with a field and Allen–Feldman sums in our DFT code (102 atoms): 732 s on 16 vCPUs (AMD EPYC)."]}